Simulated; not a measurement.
{"formula": "CsCd13", "space_group": "Fm-3c", "property": "orbital make-up of the electronic states", "method": {"name": "r²SCAN, with Löwdin's projections of the states", "program": "our DFT code", "known_error": "In our tests on 61 crystals, our DFT code and VASP agreed within 0.05 eV on a centre and 1 point on a share nine times in ten, but another choice of orbitals often changes a share by 10 to 60% of itself, and typically moves a centre by 0.1 eV, or by 0.3 for an early metal's d and 0.7 for a metal's p."}, "notes": ["Our DFT code projects the states on free atoms' orbitals, made orthogonal by Löwdin's method, and our own script averages over energy, so counts and shares are approximate.", "A shell's centre is the mean energy of the middle 80% of its filled states, over all its element's atoms, and its marks are the means around their 10% and 90% points. Its count includes its share of the bonds, so a formally empty shell has one too.", "In our tests against measurement (in arXiv:1505.05245 and arXiv:2007.11150), r²SCAN put the d states of Zn and Cd 1.6 to 3.2 eV too high.", "Energies are from the Fermi level, and states are counted down to −17 eV. A shell may have gaps between its marks, so its centre is a mean and needn't be a level. Weight in a distant band can pull a mark far out, and the centre too.", "Densities of states are of both spins, and are converged to about 5%, except beside narrow peaks and in dips. Those at the Fermi level are averaged over about 0.1 eV, so beside a steep edge they take in its tail.", "The empty d shell of Cs isn't projected on, though those of Ca, Sr and Ba are. So the other atoms' figures take in part of that weight, and can read up to about a fifth higher than they would beside one of those three.", "These states are calculated without spin–orbit coupling, which would split Cs 5p."], "caution": "Some of these results are doubtful; see the notes after them.", "values": {"filled_shells": {"Cs 5p": {"electrons_per_atom": 6.0, "centre_eV": -9.45, "lower_mark_eV": -9.8, "upper_mark_eV": -8.7}, "Cd 4d": {"electrons_per_atom": 10.0, "centre_eV": -9.37, "lower_mark_eV": -10.1, "upper_mark_eV": -8.8}}, "states_at_the_fermi_level_per_eV_per_atom": 0.21, "mean_states_per_eV_per_atom_in_ranges_from_the_fermi_level": {"−1.5 to 0 eV": 0.34, "−0.3 to 0 eV": 0.24, "0 to 0.3 eV": 0.18, "0 to 1.5 eV": 0.29}, "shares_at_the_fermi_level_percent": {"Cd 4d": 1, "the rest": 99}, "states_at_the_fermi_level_per_eV_per_atom_of_its_element": {"Cd 4d": 0.002}}, "structure": {"cell": {"a": 13.94}, "sites": [["Cs", "8a", 0.25, 0.25, 0.25], ["Cd", "8b", 0, 0, 0], ["Cd", "96i", 0, 0.1207, 0.1799]], "relaxed_in": "r²SCAN", "starting_structure": "a calculated one from the Materials Project"}, "ground_state": {"method": "r²SCAN", "program": "our DFT code", "energy_above_hull_meV_per_atom": 0, "magnetic_order": "none"}, "notes_on_the_results": {"notes": ["Within 1.5 eV of the Fermi level the density of states, per eV and atom and averaged over about 0.1 eV, is highest (0.46) at +0.60 eV. It stays above half of that from +0.33 to +0.83 eV. Within 1.5 eV of the Fermi level it is lowest (0.18) at +0.15 eV.", "The rest of the states lies in shells that aren't named, such as most elements' outer s, or in no orbital, as between the atoms. At the Fermi level it is so large that the named shells are a poor description. Most metals' empty p shells aren't projected on, so their neighbours' counts and shares take in part of that weight."]}, "run_times": {"this_property": ["Our DFT code, r²SCAN single point with density of states (28 atoms, 5×5×5 k-mesh, 8×8×8 k-mesh for the density of states): 99 s on 16 vCPUs (Intel Xeon)."]}}